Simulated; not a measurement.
{"formula": "Ni5Te", "space_group": "P-62m", "property": "electric field gradients and quadrupole couplings", "method": {"name": "r²SCAN", "program": "our DFT code", "known_error": "In our tests on 74 crystals, none a known magnet or with a U, 83 quadrupole couplings lay typically 10% from the measured ones, but small ones can be far off, and in four salts with nearly degenerate d orbitals Fe's Mössbauer splittings were mostly 1.6 to 3 times too large."}, "notes": ["The gradients are for atoms at rest. Vzz is the tensor's principal value of largest size. A coupling is the size of eQVzz/h, for the isotope's tabulated quadrupole moment Q (Stone, IAEA, INDC(NDS)-0833, 2021). A site's number counts its element's sites in the structure's order.", "Spin–orbit coupling is left out, which can move the gradients at and beside Te. In our tests it moved some heavy elements' by next to nothing, and Bi's in Bi₂Se₃ by over half.", "The gradients are those of the magnetic state, whose order, uneven filling of the orbitals or slight distortion can give a site a gradient or an asymmetry that the structure's symmetry forbids. Where it makes a site's atoms differ, the largest is given. An NQR line leaves out the hyperfine field of that order, which would split it."], "caution": "Some of these results are doubtful; see the notes after them.", "values": {"sites": {"Ni1": {"Vzz_1e21_V_per_m2": -2.47, "asymmetry": 0.0, "Vzz_axis": "along c", "isotope": "61Ni", "quadrupole_coupling_size_MHz": 9.68, "highest_NQR_line_MHz": 4.84}, "Ni2": {"Vzz_1e21_V_per_m2": 1.07, "asymmetry": 0.94, "Vzz_axis": "at right angles to c", "isotope": "61Ni", "quadrupole_coupling_size_MHz": 4.2, "highest_NQR_line_MHz": 2.39}, "Te": {"Vzz_1e21_V_per_m2": 1.74, "asymmetry": 0.0}}}, "structure": {"cell": {"a": 4.435, "c": 4.198}, "sites": [["Ni", "2c", "1/3", "2/3", 0], ["Ni", "3g", 0.3464, 0, 0.5], ["Te", "1a", 0, 0, 0]], "relaxed_in": "r²SCAN", "starting_structure": "a calculated one from the Alexandria database"}, "ground_state": {"method": "r²SCAN", "program": "our DFT code", "energy_above_hull_meV_per_atom": 152, "magnetic_order": "antiferromagnetic", "kind_of_order_is_decided_in_this_method": false}, "notes_on_the_results": {"notes": ["At Ni2, a coarser mesh of k-points changes the gradient by 5%.", "By Löwdin's projections, Ni1's d orbitals hold 8.99 electrons, and dxy + dx²−y² − (dxz + dyz)/2 − dz² is −0.01, with z along the axis of Vzz; Ni2's d orbitals hold 8.92 electrons, and dxy + dx²−y² − (dxz + dyz)/2 − dz² is +0.01, with z along the axis of Vzz. These counts move charge from anions to cations, so they compare only between sites with like neighbours, and to about 0.03 electron. A positive imbalance makes Vzz more positive, but uneven p orbitals, which aren't counted, often outweigh it.", "The gradient at Ni1 and Ni2 is less sure than the known error says. In our repeats of gradients over 0.3 × 10²¹ V/m² that passed our other checks, our DFT code's and VASP's sizes differed by over a quarter at 17 of 48 sites of Ni and 12 of 44 of Ir, against 4% of all others.", "At Te, a coarser mesh of k-points may change the gradient by up to a quarter, or by 0.04 × 10²¹ V/m² where it is small.", "Where the asymmetry is near 1, Vzz's sign and axis say little.", "The remaining notes are on the crystal's structure and ground state.", "The magnetic order is undecided, since the lowest states are too close to rank with confidence. DFT often gives a metal weak moments that the real one lacks, so this one's may not be real."]}, "run_times": {"this_property": ["Our DFT code, r²SCAN single point with electric field gradients, 2 runs (12 atoms, spin-polarised): 28 s (1,568 k-points) and 34 s (726 k-points) on 16 vCPUs (Intel Xeon).", "Our DFT code, r²SCAN single point (12 atoms, 726 k-points, spin-polarised): 15 s on 16 vCPUs (AMD EPYC).", "Together these used 21 vCPU-minutes."]}}